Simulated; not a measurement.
{"formula": "ZnInGaO4", "space_group": "R3m", "property": "point defect", "of": {"defect": "Hf on Zn's site"}, "method": {"name": "r²SCAN supercell at one k-point, searched from several starting structures in PBEsol, relaxed in VASP, given its energies by single points in our DFT code, corrected for its size, and set against HSE06's band edges, with VASP's changes of energy in a larger supercell of 175 atoms", "program": "VASP 6.6.1 for the supercells' structures, with our DFT code for their energies, our DFT code for the band edges and the permittivity, and pydefect 0.10.1 for the correction", "known_error": "Twenty-nine levels of Ti to Cu, nearly all in tetrahedral semiconductors, were 0.2 eV from measured ones on average, but both in gaps of over 3.5 eV were 0.8 too high; formation energies were 0.5 eV off for Schottky and Frenkel pairs, nearly all in halides, and a like calculation of neutral oxygen vacancies was 0.8 eV off; those tests had no larger supercell and no 4d or 5d guest. All those tests but the oxygen vacancies' had VASP's energies for the supercells, and not our DFT code's. The cells weren't relaxed again in our DFT code, which would usually change the energies only slightly."}, "notes": ["Charges from +2 to 0 were calculated, in a supercell of 63 atoms whose images lie 9.9 Å apart. There, at one mean-value k-point, away from Γ, VASP relaxed eleven defect structures with PBEsol, and then, with r²SCAN, the best at each charge that the defect held. A relaxation stops, often at its first step in the second functional, once it is predicted to gain under 4 meV more in the first or 8 meV in the second, and that gain is counted. One that runs out of steps may have up to 50 meV left. The size correction (after Kumagai and Oba) uses a static permittivity of 9.4 to 13.0 by axis.", "Each charge's spin was chosen at a k-point that splits degenerate levels, and in PBEsol unless another came close there, so a higher one may be the true one. Only the nearest neighbours are listed, so longer bonds may be left out. HSE06 often makes so wide a gap too narrow, by a few tenths of an eV or, in the widest, by over 2 eV, so levels may lie further from one edge or both than is given, and one just inside the true gap may be missed. The edges' error also passes into the formation energies of charged states, and of those with a shallow or localised carrier.", "Spin–orbit coupling is left out, though it is strong in the 5d shell of Hf, so any level or spin that involves that shell is less sure.", "The remaining notes are on the crystal's structure and ground state.", "The gap of an oxide of Zn, Cd, In or tetravalent Sn in r²SCAN is often half the real one."], "caution": "Some of these results are doubtful; see the notes after them.", "values": {"host_band_gap_eV": 3.01, "stable_charges": [2, 1, 0], "further_charges_may_be_stable": true, "transition_levels": [{"charges": "+2/+1", "above_valence_band_eV": 2.9, "below_conduction_band_eV": 0.11, "kind": "shallow donor"}, {"charges": "+1/0", "above_valence_band_eV": 2.98, "below_conduction_band_eV": 0.03, "kind": "shallow donor"}], "formation_energy_with_fermi_level_at_valence_band_top_eV": {"+2": -4.7, "+1": -1.8, "0": 1.18}, "formation_energy_with_fermi_level_in_mid_gap_eV": -1.69, "growth_for_these_energies": {"favours_the_defect": "most", "chemical_potentials_from_elements_at_0_K_eV": {"Hf": -5.27, "Zn": -0.21}, "in_equilibrium_with": ["the phases into which the crystal would decompose, in its place", "solid In₂O₃ from the Materials Project", "solid ZnO from the Materials Project", "solid HfO₂ from the Materials Project", "solid InO from Alexandria"]}}, "structure": {"cell": {"a": 3.311, "c": 25.764}, "sites": [["Zn", "3a", 0, 0, 0], ["In", "3a", 0, 0, 0.2157], ["Ga", "3a", 0, 0, 0.4316], ["O", "3a", 0, 0, 0.0977], ["O", "3a", 0, 0, 0.3553], ["O", "3a", 0, 0, 0.5074], ["O", "3a", 0, 0, 0.9235]], "relaxed_in": "r²SCAN", "starting_structure": "a calculated one from the Materials Project"}, "ground_state": {"method": "r²SCAN", "program": "our DFT code", "energy_above_hull_meV_per_atom": 22, "magnetic_order": "none"}, "notes_on_the_results": {"notes": ["Aligned by the mean electrostatic potential, HSE06's valence-band top lies 0.96 eV below r²SCAN's, and its conduction-band bottom 0.29 eV above r²SCAN's, whose gap is 1.76 eV with the supercell's settings. Unless it is said below, a deep level stays put while those edges move, so its depth changes by that edge's shift.", "The formation energies and levels are from single points in our DFT code with r²SCAN, at the same k-point, on the structures that VASP relaxed: the perfect cell's and the defect's at a charge of +2. The elements' energies are our DFT code's too, as the chemical potentials are. The structures, the spins, the orbitals that decide which states count, the band masses and the changes in the larger supercell are VASP's. So are r²SCAN's own gap and band edges above.", "With r²SCAN, VASP also relaxed the states that are stable or nearly so in a larger supercell, of 175 atoms whose images lie 12.8 Å apart, and corrected them likewise. That changed their energies by −0.07 eV at +2. The results include those changes, while the structures and any other state's energy are the first cell's. Counting from the valence-band top, the first cell alone gave (+2/+1) shallow, about 0.11 eV from the conduction-band bottom by a hydrogen-like model; (+1/0) shallow, about 0.029 eV from the conduction-band bottom by a hydrogen-like model.", "The level (+2/+1) is shallow: no deeper state of its electron was found by a search that began in PBEsol, and a hydrogen-like model with a calculated band mass of 0.23 free-electron masses binds it by roughly 0.11 eV. The level (+1/0) is shallow: no deeper state of its electron was found by a search that began in PBEsol, and a hydrogen-like model with a calculated band mass of 0.23 free-electron masses binds it by roughly 0.029 eV.", "At a charge of +2, it has 5 O at 1.97 to 2.30 Å, where Zn had 4 O at 1.99 Å.", "These energies put the crystal 22 meV per atom above its competing phases of other formulas, which is within the functional's error, so it is taken as level with them, which narrows the chemical potentials' range or fixes them.", "Where Hf has a partly filled d or f shell, its levels are less sure, since r²SCAN misplaces such a shell. No run was made at a negative charge, since the search stops where PBEsol shows no level of the defect's own for more electrons, so such a state isn't ruled out.", "O₂ is taken as no richer than at 1000 K and 1 bar, and all else is at 0 K. With the Fermi level less than 2.35 eV above the valence-band top its energy is below zero, so it would form until it had pushed the Fermi level back.", "The functionals r²SCAN, HSE06 and DD-RSH-CAM agree that this defect can turn positive (a donor level), and that it is stable at a charge of +2, +1 and 0. A level counts here however deep it is, and needn't dope the crystal. Further charges may be stable in each. Of the levels that can be compared, (+2/+1) differs most: r²SCAN, HSE06 and DD-RSH-CAM make it shallow by the same hydrogen-like model, and differ by 2% of the gap. These results aren't independent: each hybrid starts from r²SCAN's structures and spins and tries no other charge, and r²SCAN takes HSE06's band edges. The programs differ too, since r²SCAN's energies are our DFT code's and a hybrid's are VASP's, which can account for part of any disagreement."]}, "run_times": {"this_property": ["Our DFT code, r²SCAN single point, 3 runs: from 4 s (7 atoms, 121 k-points) to 16 s (63 atoms, 1 k-point, charged cell) on 4 vCPUs, summing to 34 s.", "Our DFT code, HSE06 single point with band energies (7 atoms, 121 k-points, bands at 3 k-points): 31 s on 16 vCPUs (AMD EPYC).", "Our DFT code, r²SCAN single point with band energies (7 atoms, 432 k-points, bands at 4 k-points): 5 s on 4 vCPUs (AMD EPYC).", "Our DFT code, r²SCAN DFPT Γ-point phonons, permittivity and Born charges with their ground state (7 atoms, 256 k-points, further k-points of its own for the field's response): 15 s on 16 vCPUs (AMD EPYC).", "pydefect, finite-size charge corrections, 7 runs: 2 to 3 s each on 4 vCPUs (AMD EPYC), summing to 17 s.", "Its runs, timed or not, include those on the perfect crystal, and any on an element, but not those behind its hull of competing phases."]}}